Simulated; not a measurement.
{"formula": "Ba2GeTe4", "space_group": "Ama2", "property": "band gap under pressure", "method": {"name": "r²SCAN+rVV10, from cells of slightly less and more volume with the shape and atoms relaxed, at 0 K", "program": "dft", "known_error": "In our tests of r²SCAN on nine mostly stiff crystals without moments, the gap's dE/d ln V was on average 1.0 eV from the measured one and its dE/dP 7 meV per GPa, though a soft crystal's error per GPa can be many times that."}, "notes": ["The slopes leave out spin–orbit coupling, which can change them.", "The remaining notes are on the crystal's structure and ground state.", "Without spin–orbit coupling, a narrow gap in r²SCAN+rVV10 of a compound of Sb, Te, Hg or Tl can be too wide as well as too narrow.", "With spin–orbit coupling a gap in r²SCAN+rVV10 is usually too narrow, so it needn't be nearer the real one than the gap without."], "values": {"gap_slope_with_pressure_meV_per_GPa": -124, "gap_slope_with_log_volume_eV": 2.75, "least_direct_gap_slope_with_log_volume_eV": 2.31, "hydrostatic_bulk_modulus_GPa": 22.2}, "structure": {"cell": {"a": 11.383, "b": 11.529, "c": 8.26}, "sites": [["Ba", "4a", 0, 0, 0], ["Ba", "4b", 0.25, 0.1984, 0.4372], ["Ge", "4b", 0.25, 0.2781, 0.9632], ["Te", "4b", 0.25, 0.0798, 0.8104], ["Te", "4b", 0.25, 0.4317, 0.7321], ["Te", "8c", 0.0583, 0.2922, 0.1345]], "relaxed_in": "r²SCAN+rVV10", "starting_structure": "a calculated one, made by putting other elements into a structure from the Materials Project or the Crystallography Open Database and relaxing it with the learned potential PET-OMat"}, "ground_state": {"method": "r²SCAN+rVV10", "program": "dft", "energy_above_hull_meV_per_atom": 37, "band_gap_eV": 0.91, "band_gap_with_spin_orbit_eV": 0.7, "magnetic_order": "none"}, "notes_on_the_results": {"notes": ["With 2% less and more volume (steps of 0.02 in ln V), and the shape and atoms relaxed, the pressure changes by +0.46 and −0.43 GPa, which is a bulk modulus of 22.2 GPa. Each 1% of volume changes a by 0.35%, b by 0.51% and c by 0.14%.", "The r²SCAN+rVV10 gap changes by −55 meV when squeezed and by +55 meV when stretched, so dE/d ln V is 2.75 eV and dE/dP is −123.7 meV per GPa.", "The least direct gap changes by −48 meV when squeezed and by +45 meV when stretched, so its dE/d ln V is 2.31 eV and its dE/dP is −103.9 meV per GPa."]}, "run_times": {"this_property": ["r²SCAN+rVV10 relaxation in a fixed cell, 6 runs (14 atoms, 96 k-points): from 23 s (3 steps) to 71 s (4 steps) on 16 vCPUs, summing to 4.3 min.", "r²SCAN+rVV10 single point with band energies, 3 runs (14 atoms, 48 k-points): from 10 s (bands at 28 k-points) to 15 s (bands at 12 k-points) on 16 vCPUs, summing to 36 s.", "Together these used 79 vCPU-minutes."]}}